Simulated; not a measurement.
{"formula": "Ru3Al2Si3", "space_group": "P-1", "property": "self-trapping of a carrier as a small polaron", "of": {"carrier": "hole"}, "method": {"name": "r²SCAN supercell at one k-point, searched from several distortions in PBEsol, with the carrier's self-interaction avoided by taking its energy from an orbital of the distorted, neutral cell and its forces from a run with a twentieth of it", "program": "VASP 6.6.1, with our DFT code for the permittivities", "known_error": "In 34 cases in oxides and halides, of which only three were free holes, it agreed with measurement on whether a carrier traps itself."}, "notes": ["Only a few of the crystal's bonds and sites were distorted, so a trap elsewhere isn't ruled out.", "The remaining notes are on the crystal's structure and ground state.", "In an intermetallic compound, boride, carbide or silicide of a transition metal, the gap in r²SCAN can be too wide as well as too narrow."], "structure": {"cell": {"a": 4.756, "b": 6.635, "c": 7.817, "alpha": 102.7, "beta": 106.35, "gamma": 100.59}, "sites": [["Ru", "2i", 0.0399, 0.2886, 0.4217], ["Ru", "2i", 0.1372, 0.32, 0.0571], ["Ru", "2i", 0.3683, 0.0269, 0.2343], ["Al", "2i", 0.048, 0.643, 0.2681], ["Al", "2i", 0.4219, 0.6749, 0.0592], ["Si", "2i", 0.1891, 0.9771, 0.8884], ["Si", "2i", 0.2657, 0.0253, 0.5227], ["Si", "2i", 0.4589, 0.5848, 0.6484]], "relaxed_in": "r²SCAN", "starting_structure": "a guess, made by putting other elements into another crystal's structure, and relaxing or resizing it with learned potentials"}, "values": {"trapping_energy_eV": 0.0}, "ground_state": {"method": "r²SCAN", "program": "our DFT code", "energy_above_hull_meV_per_atom": 0, "magnetic_order": "none"}, "notes_on_the_results": {"notes": ["The supercell has 80 atoms, and its images lie 10.5 Å apart. In that cell, at one mean-value k-point, away from Γ, VASP relaxed five starting distortions with PBEsol, in which none bound the hole, and then the likeliest of them with r²SCAN. In r²SCAN, at that k-point, the undistorted cell's highest filled orbital is 87% on Ru, 8% on Si and 5% on Al, counting only what lies within spheres about the atoms.", "No self-trapped hole was found. From the likeliest starting structure it spread too far to count as localised in both functionals, even when the forces that it exerts on the atoms were artificially increased. So the trapping energy is given as 0. A large polaron, wider than the cell, isn't ruled out.", "A starting distortion around a single atom was calculated for Ru and Si, and for no other element. A lower state may have been missed, since the starting structures covered two of the three sites of Ru and two of the three sites of Si. Much of the valence-band top lies on Ru."]}, "run_times": {"this_property": ["Our DFT code, r²SCAN single point (16 atoms, 45 k-points): 10 s on 4 vCPUs (AMD EPYC).", "Our DFT code, r²SCAN DFPT permittivity and Born charges with their ground state (16 atoms, 45 k-points): 2.4 min on 16 vCPUs (AMD EPYC).", "Our DFT code, r²SCAN DFPT Γ-point phonons with their ground state (16 atoms, 45 k-points): 44 s on 16 vCPUs (AMD EPYC)."]}}